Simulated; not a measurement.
{"formula": "Ca2ZrTiN4", "space_group": "P2/m", "property": "relaxed structure and formation energy", "method": {"name": "r²SCAN", "program": "dft", "known_error": "On compounds other than oxides and halides in our tests, it missed measured formation enthalpies by 0.06 eV per atom and volumes by 1.6% on average. Its competing phases and elements may have used any of our builds. Put on one zero, their energies agreed within 0.13 meV per atom in nine of ten, but about one magnetic run in fifty ended in another state."}, "notes": ["A learned potential took the relaxation's first steps, and DFT finished it. No distortion of lower symmetry was looked for, except any that an order of spins or orbitals brings, so the crystal may be unstable against one.", "The hull is built from a list of measured and predicted phases of these elements, in the same method. Most of those were relaxed by a learned potential and then loosely by DFT, which in a few left the potential's cell as it was.", "In our tests the cohesive energies of 22 transition metals missed by 0.4 eV per atom on average, and a compound carries its elements' errors in proportion.", "A label such as Ca1 counts that element's sites, in the structure's order.", "Through its 6 N, Ca1 shares edges with 6 Ca, 4 Zr and 2 Ti, and corners with 6 Ti. Through its 6 N, Ca2 shares edges with 6 Ca, 2 Zr and 4 Ti, and corners with 6 Zr. Through its 6 N, Zr shares edges with 6 Ca, 2 Zr and 4 Ti, and corners with 6 Ca. Through its 6 N, Ti shares edges with 6 Ca, 4 Zr and 2 Ti, and corners with 6 Ca.", "The formation energy is relative to fcc Ca, ω-Zr (lower in r²SCAN than its usual form), ω-Ti (lower in r²SCAN than its usual form) and N₂ molecules.", "Our list of phases has no other structure of this formula, so none was compared."], "caution": "Some of these results are doubtful; see the notes after them.", "structure": {"cell": {"a": 5.572, "b": 3.227, "c": 5.831, "beta": 108.55}, "sites": [["Ca", "1a", 0, 0, 0], ["Ca", "1e", 0.5, 0.5, 0], ["Zr", "1f", 0, 0.5, 0.5], ["Ti", "1g", 0.5, 0, 0.5], ["N", "2m", 0.2465, 0, 0.7118], ["N", "2n", 0.2719, 0.5, 0.2912]], "relaxed_in": "r²SCAN", "before_relaxation": {"source": "a calculated one from the Alexandria database", "space_group": "P2/m", "cell": {"a": 5.604, "b": 3.247, "c": 5.863, "beta": 108.54}, "sites": [["Ca", "1a", 0, 0, 0], ["Ca", "1e", 0.5, 0.5, 0], ["Zr", "1f", 0, 0.5, 0.5], ["Ti", "1g", 0.5, 0, 0.5], ["N", "2m", 0.2474, 0, 0.7131], ["N", "2n", 0.2723, 0.5, 0.2906]]}}, "values": {"formation_energy_eV_per_atom": -1.659, "energy_above_hull_meV_per_atom": 45, "cohesive_energy_eV_per_atom": 5.87, "band_gap_eV": 0.47, "gap_is_direct": true, "least_direct_gap_eV": 0.47, "density_g_per_cm3": 4.6, "volume_Å3_per_atom": 12.43, "magnetic_order": "none", "dimensions_of_bonding": 3, "is_polar": false, "nearest_neighbours_Å": {"Ti–N": 2.15, "Zr–N": 2.22, "Ca–N": 2.42}, "neighbours": {"Ca1": "6 N (4 at 2.48 and 2 at 2.49 Å) [CaN₆ octahedron, angles 81 to 99°]", "Ca2": "6 N (2 at 2.42 and 4 at 2.43 Å) [CaN₆ octahedron, angles 80 to 100°]", "Zr": "6 N (4 at 2.22 and 2 at 2.23 Å), 4 Ti at 3.22 Å and 2 Zr at 3.23 Å [ZrN₆ octahedron, angles 84 to 96°]", "Ti": "6 N (2 at 2.15 and 4 at 2.17 Å), 4 Zr at 3.22 Å and 2 Ti at 3.23 Å [TiN₆ octahedron, angles 84 to 96°]", "N1": "1 Ti at 2.15 Å, 2 Zr at 2.22 Å and 3 Ca (2 at 2.43 and 1 at 2.49 Å)", "N2": "2 Ti at 2.17 Å, 1 Zr at 2.23 Å and 3 Ca (1 at 2.42 and 2 at 2.48 Å)"}, "shortest_distances_of_other_pairs_Å": {"Ca–Ca": 3.22, "Ca–Zr": 3.33, "Ca–Ti": 3.33}, "lowest_mixture_of_other_formulas": [{"formula": "CaTiN2", "space_group": "Pmmn", "share_of_atoms": 0.5, "formation_energy_eV_per_atom": -1.64}, {"formula": "CaZrN2", "space_group": "R-3m", "share_of_atoms": 0.5, "formation_energy_eV_per_atom": -1.767, "structure_is_from": "the Materials Project"}], "energy_above_that_mixture_meV_per_atom": 45}, "notes_on_the_results": {"notes": ["With a gap as narrow as this crystal's, r²SCAN can put the wrong valley lowest, as it does in Ge.", "No lower state came from starting with parallel or opposed spins.", "The band gap is direct, at Γ.", "In r²SCAN, a gap as narrow as this crystal's is often half the real one, or less."]}, "run_times": {"relaxation_and_ground_state": ["The learned potential PET-MAD, first guess at the structure, which DFT may not use (8 atoms): 11 s on 4 vCPUs (Intel Xeon).", "r²SCAN single point, 6 runs: from 7 s (8 atoms, 120 k-points, light settings) to 17 s (16 atoms, 64 k-points, spin-polarised, light settings) on 4 vCPUs (AMD EPYC), summing to 75 s.", "r²SCAN relaxation (8 atoms, 200 k-points, 5 steps): 7 s on 16 vCPUs (AMD EPYC).", "r²SCAN single point with band energies (8 atoms, 240 k-points, bands at 343 k-points): 9 s on 16 vCPUs (AMD EPYC).", "r²SCAN single point with band energies (8 atoms, 240 k-points, bands at 18 k-points): 12 s on 4 vCPUs (AMD EPYC).", "Together these used 11 vCPU-minutes."]}}